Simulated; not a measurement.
{"formula": "Np(OH)2Cl", "space_group": "P2_1/m", "property": "relaxed structure and formation energy", "method": {"name": "r²SCAN", "program": "dft", "known_error": "On compounds of Pa to Cm in our tests, with or without rVV10, it missed over 50 measured formation enthalpies by 0.07 to 0.08 eV per atom and 147 volumes by 2.2% on average."}, "notes": ["A learned potential took the relaxation's first steps, and DFT finished it. No distortion of lower symmetry was looked for, except any that an order of spins or orbitals brings, so the crystal may be unstable against one.", "The values with spin–orbit coupling rest on a further run, with no atom moved and the spins started along c. All the others leave it out. With Pa to Cm we haven't tested the coupling's effect on the formation energy against measurement, and it can differ much between functionals and between programs.", "The hull is built from a list of measured and predicted phases of these elements, in the same method. Most of those were relaxed by a learned potential and then loosely by DFT, which in a few left the potential's cell as it was.", "In our tests the cohesive energies of Th to Cm missed by up to 1 eV per atom.", "The formation energy leaves out zero-point energy, which matters with so much hydrogen.", "A label such as O1 counts that element's sites, in the structure's order.", "Our list of phases has no other structure of this formula, so none was compared.", "A partly filled 5f shell has several states in r²SCAN, and a calculation can end in one that is up to 0.1 eV per atom above the lowest, with another gap and another ranking of the magnetic orders.", "The moments on neptunium are the spins alone, without the orbital moment, which opposes the spin and is usually as large or larger. The real moments on neptunium, and their order, may be quite different, or they may vanish.", "Neptunium has no stable isotope, so this crystal is radioactive.", "Its gap is called direct or indirect in the zone of the magnetic cell, which is twice as large as the crystal's primitive cell and folds its bands. r²SCAN puts the filled 5f levels of neptunium too high and the empty ones too low, so the real gap may be much wider than r²SCAN's, as it was by 1.5 to 2 eV in our tests of three dioxides.", "With spin–orbit coupling a gap in r²SCAN is usually too narrow, so it needn't be nearer the real one than the gap without.", "r²SCAN can choose the wrong magnetic order, or give one to a crystal that really has none."], "values": {"formation_energy_eV_per_atom": -2.158, "energy_above_hull_meV_per_atom": 0, "cohesive_energy_eV_per_atom": 4.83, "band_gap_eV": 1.89, "gap_is_direct": false, "least_direct_gap_eV": 1.91, "density_g_per_cm3": 6.6, "volume_Å3_per_atom": 12.85, "magnetic_order": "antiferromagnetic", "kind_of_order_is_decided_in_this_method": true, "net_moment_μB_per_formula_unit": 0.0, "formation_energy_with_spin_orbit_eV_per_atom": -2.116, "band_gap_with_spin_orbit_eV": 1.7, "dimensions_of_bonding": 3, "is_polar": false, "nearest_neighbours_Å": {"O–H": 0.97, "Np–O": 2.41, "H–Cl": 2.54}, "neighbours": {"Np": "6 O at 2.41 to 2.53 Å and 3 Cl (2 at 3.03 and 1 at 3.08 Å)", "O1": "1 H at 0.97 Å and 3 Np (1 at 2.41 and 2 at 2.53 Å)", "O2": "1 H at 0.97 Å and 3 Np (2 at 2.48 and 1 at 2.49 Å)", "H1": "1 O at 0.97 Å, facing 2 Cl at 2.54 Å (O–H···Cl 120°)", "H2": "1 O at 0.97 Å, facing 1 Cl at 2.84 Å (O–H···Cl 165°)", "Cl": "2 H at 2.54 Å (bonded to other atoms) and 3 Np (2 at 3.03 and 1 at 3.08 Å)"}, "shortest_distances_of_other_pairs_Å": {"Np–Np": 3.93}, "lowest_mixture_of_other_formulas": [{"formula": "H2O", "space_group": "Cmc2_1", "share_of_atoms": 0.333, "formation_energy_eV_per_atom": -1.045, "structure_is_from": "the Materials Project"}, {"formula": "NpO2", "space_group": "Fm-3m", "share_of_atoms": 0.333, "formation_energy_eV_per_atom": -3.689, "structure_is_from": "the Materials Project"}, {"formula": "NpCl3", "space_group": "P6_3/m", "share_of_atoms": 0.222, "formation_energy_eV_per_atom": -2.504, "structure_is_from": "the Materials Project"}, {"formula": "H2", "share_of_atoms": 0.111}], "energy_above_that_mixture_meV_per_atom": -23}, "structure": {"cell": {"a": 6.277, "b": 3.929, "c": 6.862, "beta": 114.34}, "sites": [["Np", "2e", 0.1844, 0.25, 0.366], ["O", "2e", 0.0822, 0.25, 0.6687], ["O", "2e", 0.6024, 0.25, 0.4231], ["H", "2e", 0.207, 0.25, 0.8108], ["H", "2e", 0.6057, 0.25, 0.2835], ["Cl", "2e", 0.7458, 0.25, 0.9396]], "relaxed_in": "r²SCAN", "before_relaxation": {"source": "a calculated one from the Open Quantum Materials Database", "space_group": "P2_1/m", "cell": {"a": 6.228, "b": 3.936, "c": 6.754, "beta": 112.61}, "sites": [["Np", "2e", 0.1878, 0.25, 0.3628], ["O", "2e", 0.0748, 0.25, 0.6688], ["O", "2e", 0.6021, 0.25, 0.4142], ["H", "2e", 0.2007, 0.25, 0.8109], ["H", "2e", 0.6183, 0.25, 0.2755], ["Cl", "2e", 0.7426, 0.25, 0.9484]]}}, "notes_on_the_results": {"notes": ["Through its 6 O and 3 Cl, Np shares faces with 2 Np, and edges with 6 Np.", "The formation energy is relative to α-Np, O₂ molecules, H₂ molecules and Cl₂ molecules."]}, "run_times": {"relaxation_and_ground_state": ["The learned potential PET-OMat, first guess at the structure, which DFT may not use (12 atoms): 7 s on 4 vCPUs (AMD EPYC).", "r²SCAN single point, 14 runs (spin-polarised): from 25 s (12 atoms, 60 k-points, light settings) to 71 s (24 atoms, 30 k-points, light settings) on 4 vCPUs (Intel Xeon), summing to 9.1 min.", "r²SCAN single point, 6 runs (spin-polarised): from 8 s (24 atoms, 30 k-points, light settings) to 22 s (24 atoms, 120 k-points) on 16 vCPUs, summing to 91 s.", "r²SCAN relaxation (12 atoms, 60 k-points, spin-polarised, 9 steps): 32 s on 16 vCPUs (Intel Xeon).", "r²SCAN single point with band energies, 3 runs (24 atoms, spin-polarised): from 14 s (24 k-points, bands at 15 k-points) to 2.3 min (120 k-points, bands at 69 k-points) on 16 vCPUs, summing to 4.6 min.", "r²SCAN+SOC single point with band energies, 2 runs (24 atoms, 24 k-points): 4.5 min (bands at 15 k-points) and 16 min (with a search for the band edges over many further k-points) on 16 vCPUs (Intel Xeon).", "Together these used 7.9 vCPU-hours."]}}